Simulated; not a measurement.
{"formula": "Nb6SnSb", "space_group": "Pm-3", "property": "Bader charges", "method": {"name": "r²SCAN, with Bader's analysis of the density", "program": "our DFT code", "known_error": "In our tests on over 100 crystals, our DFT code's and VASP's mean charges of an element differed by 0.01 e in the median, and by about 0.3 e at most, in perchlorates, where our DFT code's match a calculation with all the electrons."}, "notes": ["A Bader charge is not an oxidation state: in a salt it's usually smaller, and in an alloy it also counts how the atoms share the space.", "Our own script averages the atoms' charges, and gives any maximum of the density on a bond between two like atoms of a non-metal or metalloid to those atoms.", "Electrons between the atoms, as in an electride, count as an atom's unless the density has a maximum there.", "The values leave out spin–orbit coupling."], "values": {"mean_charges_e": {"Nb": 0.35, "Sn": -0.98, "Sb": -1.14}, "mean_basin_volumes_Å3": {"Nb": 17.1, "Sn": 22.3, "Sb": 23.2}}, "structure": {"cell": {"a": 5.293}, "sites": [["Nb", "6f", 0.253, 0, 0.5], ["Sn", "1a", 0, 0, 0], ["Sb", "1b", 0.5, 0.5, 0.5]], "relaxed_in": "r²SCAN", "starting_structure": "a calculated one, made by putting other elements into a structure from the Materials Project or the Crystallography Open Database and relaxing it with the learned potential PET-OMat"}, "ground_state": {"method": "r²SCAN", "program": "our DFT code", "energy_above_hull_meV_per_atom": 0, "magnetic_order": "none"}, "run_times": {"this_property": ["Our DFT code, r²SCAN single point with Bader charges (8 atoms, 686 k-points): 15 s on 4 vCPUs (AMD EPYC)."]}}